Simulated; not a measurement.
{"formula": "CsRb3Os2O8", "space_group": "P-3m1", "property": "altermagnetism and spin splitting", "method": {"name": "r²SCAN", "program": "dft", "known_error": "Its classing of a given order agreed with a second analysis for all 137 antiferromagnets in our tests, so it is as sure as the calculated order and structure."}, "notes": ["These values belong to the calculated collinear order, which may well not be the real one, and another order would have others.", "The values leave out spin–orbit coupling.", "The remaining notes are on the crystal's structure and ground state.", "With spin–orbit coupling a gap in r²SCAN is usually too narrow, so it needn't be nearer the real one than the gap without.", "The magnetic orders were compared without spin–orbit coupling, which is strong on Os, and can change which is lowest.", "r²SCAN can choose the wrong magnetic order, or give one to a crystal that really has none."], "caution": "The crystal's structure or ground state is in some doubt; see the notes after the results.", "structure": {"cell": {"a": 6.327, "c": 8.915}, "sites": [["Cs", "1a", 0, 0, 0], ["Rb", "1b", 0, 0, 0.5], ["Rb", "2d", "1/3", "2/3", 0.1919], ["Os", "2d", "1/3", "2/3", 0.6856], ["O", "2d", "1/3", "2/3", 0.487], ["O", "6i", 0.1819, 0.8181, 0.7637]], "relaxed_in": "r²SCAN", "starting_structure": "a calculated one from the Alexandria database"}, "values": {"is_altermagnet": false, "largest_spin_moment_within_a_sphere_μB": 0.66}, "ground_state": {"method": "r²SCAN", "program": "dft", "energy_above_hull_meV_per_atom": 89, "magnetic_order": "antiferromagnetic"}, "notes_on_the_results": {"notes": ["In the calculated order, spins are opposed in 1/3 of the Os–Os pairs at 4.93 Å and in 2/3 at 6.33 Å. The real crystal's pattern can be another.", "It isn't an altermagnet, since a translation takes one spin's atoms to the other's, which makes the two spins' bands the same at every k-point. None of the orders that were searched is one.", "The remaining notes are on the crystal's structure and ground state.", "Without a U, the gap in r²SCAN of a compound with moments on an open d shell can be several times too narrow."]}}